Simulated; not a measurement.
{"formula": "GdNi7O12", "space_group": "Im-3", "property": "relaxed structure and formation energy", "method": {"name": "r²SCAN+U (U = 2.4 eV on Ni)", "program": "dft", "known_error": "On oxides and halides with a U in our tests, it missed measured formation enthalpies by 0.03 eV per atom and volumes by 1% on average. Its competing phases and elements may have used one too. Put on one zero, their energies agreed within 0.13 meV per atom in nine of ten, but about one magnetic run in fifty ended in another state."}, "notes": ["A learned potential took the relaxation's first steps, and DFT finished it. No distortion of lower symmetry was looked for, except any that an order of spins or orbitals brings, so the crystal may be unstable against one.", "The hull is built from a list of measured and predicted phases of these elements, in the same method. Most of those were relaxed by a learned potential and then loosely by DFT, which in a few left the potential's cell as it was.", "The energies of the metals with a U, and of O₂, F₂ and Cl₂, each have a shift that is fitted to measured formation enthalpies.", "The states at the Fermi level are averaged over about 0.1 eV.", "A label such as Ni1 counts that element's sites, in the structure's order.", "The formation energy is relative to ferromagnetic hcp Gd, Ni's fitted energy and O₂'s fitted energy.", "Our list of phases has no other structure of this formula, so none was compared.", "r²SCAN+U can choose the wrong magnetic order, or give one to a crystal that really has none."], "caution": "Some of these results are doubtful; see the notes after them.", "structure": {"cell": {"a": 7.204}, "sites": [["Gd", "2a", 0, 0, 0], ["Ni", "6b", 0, 0.5, 0.5], ["Ni", "8c", 0.25, 0.25, 0.25], ["O", "24g", 0, 0.1752, 0.3085]], "relaxed_in": "r²SCAN+U (U = 2.4 eV on Ni)", "before_relaxation": {"source": "a calculated one from the Open Quantum Materials Database", "space_group": "Im-3", "cell": {"a": 7.197}, "sites": [["Gd", "2a", 0, 0, 0], ["Ni", "6b", 0, 0.5, 0.5], ["Ni", "8c", 0.25, 0.25, 0.25], ["O", "24g", 0, 0.1745, 0.307]]}}, "values": {"formation_energy_eV_per_atom": -1.297, "energy_above_hull_meV_per_atom": 64, "band_gap_eV": 0.0, "states_at_fermi_level_per_eV_per_atom": 0.16, "unenhanced_sommerfeld_coefficient_mJ_per_K2_per_mol_of_atoms": 0.37, "density_g_per_cm3": 6.75, "volume_Å3_per_atom": 9.35, "magnetic_order": "ferromagnetic", "kind_of_order_is_decided_in_this_method": false, "net_moment_μB_per_formula_unit": 14.0, "dimensions_of_bonding": 3, "is_polar": false, "nearest_neighbours_Å": {"Ni–O": 1.87, "Gd–O": 2.56}, "neighbours": {"Gd": "12 O at 2.56 Å [GdO₁₂ icosahedron]", "Ni1": "4 O at 1.87 Å [NiO₄ square, angles 85 to 95°]", "Ni2": "6 O at 1.93 Å [NiO₆ octahedron]", "O": "3 Ni (1 at 1.87 and 2 at 1.93 Å) and 1 Gd at 2.56 Å"}, "shortest_distances_of_other_pairs_Å": {"Gd–Ni": 3.12, "Ni–Ni": 3.12}, "lowest_mixture_of_other_formulas": [{"formula": "Ni7O8", "space_group": "Fm-3m", "share_of_atoms": 0.643, "formation_energy_eV_per_atom": -1.166, "structure_is_from": "our own calculations"}, {"formula": "GdNiO3", "space_group": "Pnma", "share_of_atoms": 0.25, "formation_energy_eV_per_atom": -2.448, "structure_is_from": "the Materials Project"}, {"formula": "O2", "share_of_atoms": 0.107}], "energy_above_that_mixture_meV_per_atom": 64}, "notes_on_the_results": {"notes": ["The relaxed crystal is itself among the listed phases, one from OQMD.", "The magnetic order is undecided, since the lowest states are too close to rank with confidence.", "The Ni ions lie on a symmetry axis and, by a rough count from the net moment, may have their d level partly filled, and no run started from a Jahn–Teller distortion that alternates from ion to ion. So r²SCAN+U could have missed a gap that needs such a distortion, or an order of the orbitals or charges.", "Occupations of the d shells' natural orbitals, out of 1 for each spin, with U = 2.4 eV on Ni: Ni1, majority 1.00, 0.99 × 3, 0.69 and minority 1.00 × 2, 0.99, 0.37, 0.12; Ni2, majority 1.00, 0.99 × 2, 0.83 × 2 and minority 0.99 × 3, 0.26 × 2.", "The electrons with a U may settle in several states, and this is the lowest that a search found in this cell.", "The crystal comes out as a metal with its U, which suits insulators: a U favours moments, and an order of charges or orbitals that would open a gap can be missed."]}, "run_times": {"relaxation_and_ground_state": ["The learned potential PET-OMat, first guess at the structure, which DFT may not use (20 atoms): 7 s on 4 vCPUs (Intel Xeon).", "r²SCAN+U single point, 21 runs (20 atoms, spin-polarised): from 6 s to 95 s (both of those: 4×4×4 k-mesh) on 4 vCPUs, summing to 9.2 min.", "r²SCAN+U single point, 22 runs (spin-polarised): from 6 s (20 atoms, 4×4×4 k-mesh) to 55 s (40 atoms, 108 k-points, light settings) on 16 vCPUs, summing to 8.3 min.", "r²SCAN+U search for the lowest filling of the orbitals, 3 runs (20 atoms, 3×3×3 k-mesh, spin-polarised, light settings): 18 s to 2.8 min each on 4 vCPUs, summing to 5.6 min.", "r²SCAN+U relaxation (20 atoms, 6×6×6 k-mesh, spin-polarised, 6 steps): 2.6 min on 4 vCPUs (AMD EPYC 7R43).", "r²SCAN+U single point (20 atoms, 6×6×6 k-mesh, spin-polarised, light settings): 88 s on 32 vCPUs (AMD EPYC).", "r²SCAN+U single point (20 atoms, 6×6×6 k-mesh, spin-polarised, light settings): 2.1 min on 16 vCPUs (AMD EPYC).", "r²SCAN+U single point with band energies (20 atoms, 8×8×8 k-mesh, bands at 90 k-points, spin-polarised): 16 s on 16 vCPUs (AMD EPYC).", "r²SCAN+U single point with band energies (20 atoms, 8×8×8 k-mesh, bands at 32 k-points, spin-polarised): 3 s on one H100 GPU.", "r²SCAN+U single point with band energies (20 atoms, 8×8×8 k-mesh, bands at 19 k-points, spin-polarised): 27 s on 4 vCPUs (AMD EPYC 9R45).", "Together these used 4.8 vCPU-hours and 3 s of an H100."]}}